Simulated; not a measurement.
{"formula": "TiSnS2", "space_group": "P6_3/mmc", "property": "a calculation that gave no result", "of": {"calculation": "magnetocrystalline anisotropy", "settings": {"functional": "r2SCAN", "self-consistent": false}}, "method": {"name": "magnetocrystalline anisotropy, for the crystal as relaxed in r²SCAN", "program": "dft"}, "notes": ["The remaining notes are on the crystal's structure and ground state.", "Without a U, r²SCAN can turn an insulating sulfide or selenide with moments into a metal, as r²SCAN did GaV₄S₈ in our tests, though most such metals had no gap in HSE06 either.", "r²SCAN can give a metal moments that are too large, or that the real one lacks, and can choose the wrong order."], "caution": "The crystal's structure or ground state is in some doubt; see the notes after the results.", "structure": {"cell": {"a": 3.374, "c": 17.075}, "sites": [["Ti", "2c", "1/3", "2/3", 0.25], ["Sn", "2a", 0, 0, 0], ["S", "4e", 0, 0, 0.1634]], "relaxed_in": "r²SCAN", "starting_structure": "a calculated one from the Alexandria database"}, "ground_state": {"method": "r²SCAN", "program": "dft", "energy_above_hull_meV_per_atom": 59, "magnetic_order": "ferromagnetic", "kind_of_order_is_decided_in_this_method": false}, "notes_on_the_results": {"notes": ["The anisotropy is not settled, since the spins' response to spin–orbit coupling could not be solved.", "The remaining notes are on the crystal's structure and ground state.", "Another structure of this formula, one from Alexandria in space group R-3m, lies 25 meV per atom below the crystal.", "The magnetic order is undecided, since the lowest states are too close to rank with confidence."]}, "run_times": {"this_calculation": ["r²SCAN single point with force-theorem magnetic anisotropy, stopped by an error (8 atoms, 363 k-points, spin-polarised): 21 s on 16 vCPUs (Intel Xeon)."]}}